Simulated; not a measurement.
{"formula": "BaCa5Mg4", "space_group": "P4/mmm", "property": "electric field gradients and quadrupole couplings", "method": {"name": "r²SCAN", "program": "dft", "known_error": "In our tests on 74 crystals, 83 quadrupole couplings of various elements lay typically 10% from the measured ones, and within 25% four times in five, though small ones can be far off."}, "notes": ["The gradients are for atoms at rest. Vzz is the tensor's principal value of largest size. A coupling is the size of eQVzz/h, for the isotope's tabulated quadrupole moment Q (Stone, IAEA, INDC(NDS)-0833, 2021). A site's number counts its element's sites in the structure's order."], "caution": "Some of these results are doubtful; see the notes after them.", "structure": {"cell": {"a": 3.994, "c": 22.369}, "sites": [["Ba", "1a", 0, 0, 0], ["Ca", "1d", 0.5, 0.5, 0.5], ["Ca", "2h", 0.5, 0.5, 0.1469], ["Ca", "2h", 0.5, 0.5, 0.3239], ["Mg", "2g", 0, 0, 0.2363], ["Mg", "2g", 0, 0, 0.413]], "relaxed_in": "r²SCAN", "starting_structure": "a calculated one from the Alexandria database"}, "values": {"sites": {"Ba": {"Vzz_1e21_V_per_m2": -8.87, "asymmetry": 0.0, "isotope": "137Ba", "quadrupole_coupling_size_MHz": 50.6, "highest_NQR_line_MHz": 25.3}, "Ca1": {"Vzz_1e21_V_per_m2": 0.31, "asymmetry": 0.0, "isotope": "43Ca", "quadrupole_coupling_size_MHz": 0.303, "highest_NQR_line_MHz": 0.065}, "Ca2": {"Vzz_1e21_V_per_m2": -0.22, "asymmetry": 0.0, "isotope": "43Ca", "quadrupole_coupling_size_MHz": 0.22, "highest_NQR_line_MHz": 0.047}, "Ca3": {"Vzz_1e21_V_per_m2": -0.08, "asymmetry": 0.0, "isotope": "43Ca", "quadrupole_coupling_size_MHz": 0.076, "highest_NQR_line_MHz": 0.016}, "Mg1": {"Vzz_1e21_V_per_m2": 0.2, "asymmetry": 0.0, "Vzz_axis": "along c", "isotope": "25Mg", "quadrupole_coupling_size_MHz": 0.942, "highest_NQR_line_MHz": 0.283}, "Mg2": {"Vzz_1e21_V_per_m2": -0.07, "asymmetry": 0.0, "Vzz_axis": "along c", "isotope": "25Mg", "quadrupole_coupling_size_MHz": 0.35, "highest_NQR_line_MHz": 0.105}}}, "ground_state": {"method": "r²SCAN", "program": "dft", "energy_above_hull_meV_per_atom": 28, "magnetic_order": "none"}, "notes_on_the_results": {"notes": ["At Mg2, a coarser mesh of k-points changes the gradient by 12%.", "At Ba, Ca1, Ca2 and Ca3, a coarser mesh of k-points may change the gradient by up to a quarter, or by 0.04 × 10²¹ V/m² where it is small."]}, "run_times": {"this_property": ["r²SCAN single point with electric field gradients (10 atoms, 1,156 k-points): 14 s on 16 vCPUs (AMD EPYC).", "r²SCAN single point with electric field gradients (10 atoms, 484 k-points): 26 s on 4 vCPUs (AMD EPYC).", "Together these used 5.5 vCPU-minutes."]}}